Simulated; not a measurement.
{"formula": "TlBaLaBr6", "space_group": "P-31c", "property": "Bader charges", "method": {"name": "r²SCAN+rVV10, with Bader's analysis of the density", "program": "our DFT code", "known_error": "In our tests on over 100 crystals, our DFT code's and VASP's mean charges of an element differed by 0.01 e in the median, and by about 0.3 e at most, in perchlorates, where our DFT code's match a calculation with all the electrons."}, "notes": ["A Bader charge is not an oxidation state: in a salt it's usually smaller, and in an alloy it also counts how the atoms share the space.", "Our own script averages the atoms' charges, and gives any maximum of the density on a bond between two like atoms of a non-metal or metalloid to those atoms.", "The values leave out spin–orbit coupling.", "The remaining notes are on the crystal's structure and ground state.", "Without spin–orbit coupling, the gap in r²SCAN+rVV10 of a halide of Tl or Pb is typically about 10% too narrow.", "With spin–orbit coupling a gap in r²SCAN+rVV10 is usually too narrow, so it needn't be nearer the real one than the gap without."], "structure": {"cell": {"a": 8.082, "c": 12.892}, "sites": [["Tl", "2b", 0, 0, 0], ["Ba", "2c", "1/3", "2/3", 0.25], ["La", "2d", "2/3", "1/3", 0.25], ["Br", "12i", 0.0253, 0.3693, 0.6232]], "relaxed_in": "r²SCAN+rVV10", "starting_structure": "a calculated one from the Alexandria database"}, "values": {"mean_charges_e": {"Tl": 0.73, "Ba": 1.58, "La": 2.02, "Br": -0.72}, "mean_basin_volumes_Å3": {"Tl": 33.9, "Ba": 28.9, "La": 21.8, "Br": 44.6}}, "ground_state": {"method": "r²SCAN+rVV10", "program": "our DFT code", "energy_above_hull_meV_per_atom": 116, "magnetic_order": "none"}, "notes_on_the_results": {"notes": ["The basins leave out 3% of the cell, where the density is under 0.001 electrons per bohr³."]}, "run_times": {"this_property": ["Our DFT code, r²SCAN+rVV10 single point with Bader charges (18 atoms, 75 k-points): 17 s on 16 vCPUs (Intel Xeon)."]}}